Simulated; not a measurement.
{"formula": "Na3Mn2USe6", "space_group": "C2/m", "property": "electric field gradients and quadrupole couplings", "method": {"name": "r²SCAN", "program": "dft", "known_error": "In our tests on 74 crystals, none a known magnet or with a U, 83 quadrupole couplings lay typically 10% from the measured ones, but small ones can be far off, and in four salts with nearly degenerate d orbitals Fe's Mössbauer splittings were mostly 1.6 to 3 times too large."}, "notes": ["The gradients are for atoms at rest. Vzz is the tensor's principal value of largest size. A coupling is the size of eQVzz/h, for the isotope's tabulated quadrupole moment Q (Stone, IAEA, INDC(NDS)-0833, 2021). A site's number counts its element's sites in the structure's order.", "Spin–orbit coupling is left out, which can move the gradients at and beside U. In our tests it moved some heavy elements' by next to nothing, and Bi's in Bi₂Se₃ by over half.", "The gradients are those of the magnetic state, whose order, uneven filling of the orbitals or slight distortion can give a site a gradient or an asymmetry that the structure's symmetry forbids. Where it makes a site's atoms differ, the largest is given. An NQR line leaves out the hyperfine field of that order, which would split it.", "The remaining notes are on the crystal's structure and ground state.", "A partly filled 5f shell has several states in r²SCAN, and a calculation can end in one that is up to 0.1 eV per atom above the lowest, with another gap and another ranking of the magnetic orders.", "The ground state's moments on uranium are the spins alone, without the orbital moments that spin–orbit coupling brings. The real moments on uranium, and their order, may be quite different, or they may vanish.", "r²SCAN puts the filled 5f levels of uranium too high and the empty ones too low, so the real gap may be much wider than r²SCAN's.", "r²SCAN can choose the wrong magnetic order, or give one to a crystal that really has none."], "caution": "The crystal's structure or ground state is in some doubt; see the notes after the results.", "structure": {"cell": {"a": 6.849, "b": 11.861, "c": 7.284, "beta": 108.26}, "sites": [["Na", "2a", 0, 0, 0], ["Na", "4g", 0, 0.3341, 0], ["Mn", "4h", 0, 0.1668, 0.5], ["U", "2d", 0, 0.5, 0.5], ["Se", "4i", 0.2369, 0, 0.7213], ["Se", "8j", 0.2423, 0.3315, 0.7222]], "relaxed_in": "r²SCAN", "starting_structure": "a calculated one from the Alexandria database"}, "values": {"sites": {"Na1": {"Vzz_1e21_V_per_m2": -0.29, "asymmetry": 0.06, "Vzz_axis": "at 56° to its shortest bond (to Se)", "isotope": "23Na", "quadrupole_coupling_size_MHz": 0.74, "highest_NQR_line_MHz": 0.37}, "Na2": {"Vzz_1e21_V_per_m2": -0.29, "asymmetry": 0.05, "Vzz_axis": "at 51° to its shortest bond (to Se)", "isotope": "23Na", "quadrupole_coupling_size_MHz": 0.731, "highest_NQR_line_MHz": 0.365}, "Mn": {"Vzz_1e21_V_per_m2": 0.46, "asymmetry": 0.14, "isotope": "55Mn", "quadrupole_coupling_size_MHz": 3.65, "highest_NQR_line_MHz": 1.09}, "U": {"Vzz_1e21_V_per_m2": null}, "Se1": {"Vzz_1e21_V_per_m2": -3.72, "asymmetry": 0.37}, "Se2": {"Vzz_1e21_V_per_m2": -3.71, "asymmetry": 0.27}}}, "ground_state": {"method": "r²SCAN", "program": "dft", "energy_above_hull_meV_per_atom": 0, "magnetic_order": "ferromagnetic", "kind_of_order_is_decided_in_this_method": false}, "notes_on_the_results": {"notes": ["In 10²¹ V/m², Vzz comes out as +2.49 (asymmetry 0.23) at U. That isn't given as a value, since the f shell may be partly filled, and this calculation can't be relied on for which of its orbitals are filled.", "The remaining notes are on the crystal's structure and ground state.", "The magnetic order is undecided, since the lowest states are too close to rank with confidence.", "The gap depends on the order: in r²SCAN and on the same k-points, another state, with opposed spins and no net moment, has a gap that is 0.18 eV wider."]}, "run_times": {"this_property": ["r²SCAN single point with electric field gradients (12 atoms, 192 k-points, spin-polarised): 21 s on 16 vCPUs (AMD EPYC)."]}}